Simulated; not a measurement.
{"formula": "CsBiVCl6", "space_group": "P312", "property": "band gap", "method": {"name": "HSE06, without phonons or spin–orbit coupling, but for the values that name the coupling", "program": "dft", "known_error": "In our tests on 44 magnetic insulators of 3d metals, HSE06 missed the measured gap, mostly an edge of absorption, by 0.7 eV on average, and was usually too wide."}, "notes": ["Excitations within a partly filled d shell can absorb light far below this gap.", "That is with the moments along c, and is only an estimate, since a magnet's band edges may be other states in the two methods.", "The remaining notes are on the crystal's structure and ground state.", "r²SCAN+U+rVV10 can choose the wrong magnetic order, or give one to a crystal that really has none."], "caution": "The crystal's structure or ground state is in some doubt; see the notes after the results.", "structure": {"cell": {"a": 6.754, "c": 7.691}, "sites": [["Cs", "1a", 0, 0, 0], ["Bi", "1d", "1/3", "2/3", 0.5], ["V", "1f", "2/3", "1/3", 0.5], ["Cl", "6l", 0.3788, 0.0239, 0.3069]], "relaxed_in": "r²SCAN+U+rVV10 (U = 1 eV on V)", "starting_structure": "a calculated one from the Alexandria database"}, "values": {"band_gap_eV": 3.22, "gap_type": "direct", "valence_top_at": "A", "conduction_bottom_at": "A", "least_direct_gap_eV": 3.22, "band_gap_with_spin_orbit_eV": 2.16, "sizes_of_the_largest_moments_within_atomic_spheres_μB": {"V": 2.51}}, "ground_state": {"method": "r²SCAN+U+rVV10", "program": "dft", "energy_above_hull_meV_per_atom": 50, "band_gap_eV": 2.54, "band_gap_with_spin_orbit_eV": 1.48, "magnetic_order": "ferromagnetic", "kind_of_order_is_decided_in_this_method": false}, "notes_on_the_results": {"notes": ["Both edges belong to the majority spin.", "The gap with spin–orbit coupling is HSE06's, less the 1.06 eV that the coupling takes from the gap in r²SCAN+U+rVV10 on this structure.", "The remaining notes are on the crystal's structure and ground state.", "The magnetic order is undecided, since the lowest states are too close to rank with confidence.", "The gap depends on the order: in r²SCAN+U+rVV10 and on the same k-points, another state, with opposed spins and no net moment, has a gap that is 0.09 eV wider."]}, "run_times": {"this_property": ["HSE06 single point with band energies (9 atoms, 3×3×3 k-mesh, bands at 4 k-points, spin-polarised): 48 s on 16 vCPUs (Intel Xeon)."]}}